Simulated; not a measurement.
{"formula": "KLiHg2F8", "space_group": "P-1", "property": "electric field gradients and quadrupole couplings", "method": {"name": "r²SCAN", "program": "dft", "known_error": "These runs use the DFT code's usual PAW data, as the ground state did."}, "notes": ["The gradients are for atoms at rest. Vzz is the tensor's principal value of largest size. A coupling is the size of eQVzz/h, for the isotope's tabulated quadrupole moment Q (Stone, IAEA, INDC(NDS)-0833, 2021). A site's number counts its element's sites in the structure's order.", "Spin–orbit coupling is left out, which can move the gradients at and beside Hg. In our tests it moved some heavy elements' by next to nothing, and Bi's in Bi₂Se₃ by over half.", "We haven't compared a gradient at Hg with measurement, so the known error doesn't cover it.", "The gradients are those of the magnetic state, whose order, uneven filling of the orbitals or slight distortion can give a site a gradient or an asymmetry that the structure's symmetry forbids. Where it makes a site's atoms differ, the largest is given. An NQR line leaves out the hyperfine field of that order, which would split it.", "The remaining notes are on the crystal's structure and ground state.", "r²SCAN can choose the wrong magnetic order, or give one to a crystal that really has none."], "structure": {"cell": {"a": 4.502, "b": 5.171, "c": 7.766, "alpha": 85.33, "beta": 90.27, "gamma": 86.25}, "sites": [["K", "1a", 0, 0, 0], ["Li", "1b", 0, 0, 0.5], ["Hg", "2i", 0.4728, 0.4927, 0.2745], ["F", "2i", 0.1161, 0.7524, 0.3057], ["F", "2i", 0.1526, 0.756, 0.7285], ["F", "2i", 0.35, 0.2505, 0.4822], ["F", "2i", 0.4425, 0.2738, 0.9435]], "relaxed_in": "r²SCAN", "starting_structure": "a calculated one from the Alexandria database"}, "values": {"sites": {"K": {"Vzz_1e21_V_per_m2": -2.15, "asymmetry": 0.67, "isotope": "39K", "quadrupole_coupling_size_MHz": 3.13, "highest_NQR_line_MHz": 1.68}, "Li": {"Vzz_1e21_V_per_m2": 0.061, "asymmetry": 0.72, "isotope": "7Li", "quadrupole_coupling_size_MHz": 0.059, "highest_NQR_line_MHz": 0.032}, "Hg": {"Vzz_1e21_V_per_m2": 23.7, "asymmetry": 0.32, "Vzz_axis": "at 85° to its shortest bond (to F)", "isotope": "201Hg", "quadrupole_coupling_size_MHz": 222, "highest_NQR_line_MHz": 113}, "F1": {"Vzz_1e21_V_per_m2": 19.7, "asymmetry": 0.11}, "F2": {"Vzz_1e21_V_per_m2": 18.8, "asymmetry": 0.09}, "F3": {"Vzz_1e21_V_per_m2": 18.2, "asymmetry": 0.34}, "F4": {"Vzz_1e21_V_per_m2": 19.4, "asymmetry": 0.01}}}, "ground_state": {"method": "r²SCAN", "program": "dft", "energy_above_hull_meV_per_atom": 44, "magnetic_order": "antiferromagnetic"}, "notes_on_the_results": {"notes": ["The remaining notes are on the crystal's structure and ground state.", "At its size, the gap in r²SCAN is typically 20 to 40% too narrow, by our tests, and can be under half the real one."]}, "run_times": {"this_property": ["r²SCAN single point with electric field gradients (24 atoms, 120 k-points, spin-polarised): 32 s on 16 vCPUs (Intel Xeon)."]}}